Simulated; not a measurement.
{"formula": "Ba4UPu3O12", "space_group": "P-1", "property": "magnetic ordering temperature, exchange couplings and magnons", "method": {"name": "r²SCAN+U (U = 1 eV on uranium and 1 eV on Pu) fit to collinear orders' energies, with a classical Monte Carlo", "program": "The DFT code and UppASD 6.0.2", "known_error": "Our tests had too few crystals with such spins to give its error."}, "notes": ["These values belong to the calculated collinear order, which may well not be the real one, and another order would have others.", "The couplings are from the energies of collinear orders, with the relaxed crystal held. 81 runs were made, in cells of up to 40 atoms. The k-meshes have 32 to 64 points.", "The Curie–Weiss temperature is much rougher than an ordering temperature, and can have the wrong sign where couplings compete.", "With a U the couplings and magnons may still be too strong. Classical spins order too low, which can hide that in the temperature.", "An element's sites are numbered as they come in the structure.", "The remaining notes are on the crystal's structure and ground state.", "The ground state's moments on uranium and plutonium are the spins alone, without the orbital moments that spin–orbit coupling brings. The real moments on uranium and plutonium, and their order, may be quite different, or they may vanish.", "In our tests on UO₂, CeO₂ and CeF₃, the gap in r²SCAN+U was about 1 to 3 eV too narrow (against the measured gaps in Chen and Kaltsoyannis, J. Phys. Chem. C 126, 11426, 2022; Lukens et al., Chemical Science, 2023; and Itoh et al., Journal of Luminescence, 2009).", "With spin–orbit coupling a gap in r²SCAN+U is usually too narrow, so it needn't be nearer the real one than the gap without.", "r²SCAN+U can choose the wrong magnetic order, or give one to a crystal that really has none.", "With a U, an order of the f orbitals can distort a crystal far more than it really does."], "caution": "Some of these results are doubtful; see the notes after them.", "structure": {"cell": {"a": 7.616, "b": 7.632, "c": 7.633, "alpha": 108.17, "beta": 110.02, "gamma": 110.16}, "sites": [["Ba", "1a", 0, 0, 0], ["Ba", "1e", 0.5, 0.5, 0], ["Ba", "1f", 0.5, 0, 0.5], ["Ba", "1g", 0, 0.5, 0.5], ["U", "1b", 0, 0, 0.5], ["Pu", "1c", 0, 0.5, 0], ["Pu", "1d", 0.5, 0, 0], ["Pu", "1h", 0.5, 0.5, 0.5], ["O", "2i", 0.0121, 0.7646, 0.2616], ["O", "2i", 0.1849, 0.4385, 0.2373], ["O", "2i", 0.1889, 0.9484, 0.7443], ["O", "2i", 0.2916, 0.2441, 0.5605], ["O", "2i", 0.3092, 0.7494, 0.0555], ["O", "2i", 0.4967, 0.7589, 0.7494]], "relaxed_in": "r²SCAN+U (U = 1 eV on uranium and 1 eV on Pu)", "starting_structure": "a calculated one from the Alexandria database"}, "values": {"curie_temperature_K": null}, "ground_state": {"method": "r²SCAN+U", "program": "dft", "energy_above_hull_meV_per_atom": 17, "magnetic_order": "ferromagnetic", "kind_of_order_is_decided_in_this_method": false}, "notes_on_the_results": {"notes": ["The fit is too poor for any of the figures below to be given as a value. Such a misfit comes from couplings of more than two spins, from orbitals that are filled differently in different orders, or from longer couplings than could be fitted.", "They are fitted to E = −Σ J e·e over pairs of unit vectors, so a positive J favours parallel spins. There are 7 couplings, out to 6.2 Å, which take in those of longer bonds. Of the couplings, 4 are too small to tell from none, and taken as none. The fit has no separate term for 3 bonds within that reach, the shortest at 6.17 Å, so their couplings are either missing or taken in by others. The fit misses the energies by 2.8 meV per spin, where those energies span 34 meV per spin. The spins are U 1.0, Pu1 4.0, Pu2 4.0 and Pu3 5.0 μB, by the orders' net moments. Spin–orbit coupling is left out, and the functional describes the f moments of Pu and U badly, so what follows may be far from the truth.", "The chief couplings in meV, each with the first atom's number of such neighbours: U–Pu3 +2.7 (2 at 4.36 Å); Pu1–Pu3 +15.8 (2 at 4.37 Å); Pu2–Pu3 +6.6 (2 at 4.48 Å).", "All of one atom's couplings add up to: U +5.47, Pu1 +31.7, Pu2 +13.2, Pu3 +50.4 meV.", "In the model this order is stable against every small turn, so no spiral, canting or other order lies lower.", "In a classical Monte Carlo (UppASD) it orders at 51 K, against 134 K in mean field. The Curie–Weiss temperature is +123 K for these classical spins.", "Magnons, by UppASD's linear spin-wave theory without anisotropy: their band is 34 meV wide, and the stiffness D of ħω = Dq² is 36 meV Å², the geometric mean of three principal values that run from 15 to 86. That is an exchange stiffness A of 0.60 pJ/m.", "With the same couplings, quantum spins that all had one S would have mean-field and Curie–Weiss temperatures (S + 1)/S times as large as these classical ones. But the model's moments differ in size, and if the real spins do too, no such factor holds.", "The remaining notes are on the crystal's structure and ground state.", "The crystal's relaxation moved far from the starting structure.", "The crystal's relaxation began in space group Im-3m with 20 atoms in the primitive cell, and didn't keep that symmetry.", "The magnetic order is undecided, since the lowest states are too close to rank with confidence."]}, "run_times": {"this_property": ["r²SCAN+U single point, 76 runs (spin-polarised): from 2.1 min (20 atoms, 4×4×4 k-mesh) to 49 min (40 atoms, 32 k-points) on 16 vCPUs (Intel Xeon), summing to 16 h.", "r²SCAN+U single point, 5 runs (40 atoms, 36 k-points, spin-polarised): 11 to 20 min each on 32 vCPUs (Intel Xeon), summing to 73 min.", "UppASD, classical Heisenberg Monte Carlo temperature scan with the model's ground state and spin waves (4 spins and 6 couplings per cell, supercells of some thousands of spins): 21 s on 16 vCPUs (AMD EPYC).", "Together these used 289 vCPU-hours."]}}